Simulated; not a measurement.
{"formula": "ScFe4Ga4Al4", "space_group": "I4/mmm", "property": "relaxed structure and formation energy", "method": {"name": "r²SCAN", "program": "dft", "known_error": "On magnetic metals in our tests, it missed measured formation enthalpies by 0.08 eV per atom and volumes by 2% on average. Its competing phases and elements may have used any of our builds. Put on one zero, their energies agreed within 0.13 meV per atom in nine of ten, but about one magnetic run in fifty ended in another state."}, "notes": ["A learned potential took the relaxation's first steps, and DFT finished it. No distortion of lower symmetry was looked for, except any that an order of spins or orbitals brings, so the crystal may be unstable against one.", "The hull is built from a list of measured and predicted phases of these elements, in the same method. Most of those were relaxed by a learned potential and then loosely by DFT, which in a few left the potential's cell as it was.", "In our tests the cohesive energies of 22 transition metals missed by 0.4 eV per atom on average, and a compound carries its elements' errors in proportion.", "The states at the Fermi level are averaged over about 0.1 eV.", "Our list of phases has no other structure of this formula, so none was compared.", "r²SCAN puts the magnetic metals Cr, Fe and Co too low in energy beside many of their compounds, so one that has been made can seem unstable, most of all where that element is among its competing phases. In our tests, the formation energies of CoSb, Co₂P, Zr₂Co, HfCo₂, FeGe, FeSi and Cr₃Si lay about 0.1 to 0.2 eV per atom above measured ones, but those of Pt's alloys with Cr or Fe (CrPt₃, FePt, FePt₃ and Fe₃Pt) lay about as far below.", "r²SCAN can give a metal moments that are too large, or that the real one lacks, and can choose the wrong order."], "values": {"formation_energy_eV_per_atom": -0.312, "energy_above_hull_meV_per_atom": 7, "cohesive_energy_eV_per_atom": 4.04, "band_gap_eV": 0.0, "states_at_fermi_level_per_eV_per_atom": 0.49, "unenhanced_sommerfeld_coefficient_mJ_per_K2_per_mol_of_atoms": 1.15, "density_g_per_cm3": 5.87, "volume_Å3_per_atom": 14.26, "magnetic_order": "ferromagnetic", "kind_of_order_is_decided_in_this_method": true, "net_moment_μB_per_formula_unit": 7.39, "dimensions_of_bonding": 3, "is_polar": false, "nearest_neighbours_Å": {"Fe–Al": 2.5, "Fe–Ga": 2.58, "Sc–Ga": 2.84}, "neighbours": {"Sc": "4 Ga at 2.84 Å, 8 Al at 3.16 Å and 8 Fe at 3.28 Å", "Fe": "4 Al at 2.50 Å, 2 Fe at 2.52 Å, 4 Ga at 2.58 Å and 2 Sc at 3.28 Å [icosahedron]", "Ga": "4 Fe at 2.58 Å, 4 Al (2 at 2.69 and 2 at 2.78 Å), 1 Sc at 2.84 Å and 5 Ga (1 at 2.89 and 4 at 3.25 Å)", "Al": "4 Fe at 2.50 Å, 2 Al at 2.69 Å, 4 Ga (2 at 2.69 and 2 at 2.78 Å) and 2 Sc at 3.16 Å [distorted icosahedron]"}, "lowest_mixture_of_other_formulas": [{"formula": "ScFeGa5", "space_group": "P4/mmm", "share_of_atoms": 0.431, "formation_energy_eV_per_atom": -0.361, "structure_is_from": "the Materials Project"}, {"formula": "Fe3Al4", "space_group": "C2/m", "share_of_atoms": 0.259, "formation_energy_eV_per_atom": -0.251, "structure_is_by_analogy": true}, {"formula": "ScFe4Al8", "space_group": "I4/mmm", "share_of_atoms": 0.2, "formation_energy_eV_per_atom": -0.369, "structure_is_from": "the Materials Project"}, {"formula": "Fe2Al", "space_group": "P-3m1", "share_of_atoms": 0.111, "formation_energy_eV_per_atom": -0.227, "structure_is_from": "Alexandria"}], "energy_above_that_mixture_meV_per_atom": 7}, "structure": {"cell": {"a": 8.568, "c": 5.049}, "sites": [["Sc", "2a", 0, 0, 0], ["Fe", "8f", 0.25, 0.25, 0.25], ["Ga", "8i", 0.3316, 0, 0], ["Al", "8j", 0.2778, 0.5, 0]], "relaxed_in": "r²SCAN", "before_relaxation": {"source": "a calculated one, made by putting other elements into a structure from the Materials Project or the Crystallography Open Database and relaxing it with the learned potential PET-OMat", "space_group": "I4/mmm", "cell": {"a": 8.593, "c": 5.038}, "sites": [["Sc", "2a", 0, 0, 0], ["Fe", "8f", 0.25, 0.25, 0.25], ["Ga", "8i", 0.3314, 0, 0], ["Al", "8j", 0.2801, 0.5, 0]]}}, "notes_on_the_results": {"notes": ["The formation energy is relative to hcp Sc (ferromagnetic in r²SCAN, unlike the real metal; the moments lower that metal by about 40 meV per Sc atom), ferromagnetic bcc Fe, α-Ga and fcc Al."]}, "run_times": {"relaxation_and_ground_state": ["The learned potential PET-OMat, first guess at the structure, which DFT may not use (13 atoms): 14 s on 4 vCPUs (Intel Xeon).", "r²SCAN single point, 2 runs (13 atoms, spin-polarised): 8 s (45 k-points) and 30 s (640 k-points) on 4 vCPUs.", "r²SCAN single point (13 atoms, 500 k-points, spin-polarised): 9 s on 16 vCPUs (AMD EPYC).", "r²SCAN relaxation (13 atoms, 256 k-points, spin-polarised, 6 steps): 46 s on 4 vCPUs (Intel Xeon 6975P-C).", "r²SCAN relaxation (26 atoms, 90 k-points, spin-polarised, 6 steps): 37 s on 16 vCPUs (AMD EPYC).", "r²SCAN single point, 6 runs (13 atoms, light settings): from 9 s (160 k-points) to 18 s (160 k-points, spin-polarised) on 4 vCPUs (AMD EPYC), summing to 91 s.", "r²SCAN single point, 13 runs (spin-polarised): from 13 s (13 atoms, 160 k-points, light settings) to 2.5 min (52 atoms, 160 k-points) on 16 vCPUs (AMD EPYC), summing to 7.8 min.", "r²SCAN single point (13 atoms, 160 k-points, spin-polarised, light settings): 17 s on 16 vCPUs (AMD EPYC).", "r²SCAN relaxation, 3 runs (spin-polarised): from 35 s (26 atoms, 90 k-points, 6 steps) to 88 s (52 atoms, 60 k-points, 5 steps) on 16 vCPUs (AMD EPYC), summing to 2.8 min.", "r²SCAN single point with band energies (13 atoms, 640 k-points, bands at 140 k-points, spin-polarised): 19 s on 16 vCPUs (AMD EPYC).", "Together these used 3.4 vCPU-hours."]}}